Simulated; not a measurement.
{"what": "The passage of one Sb atom through monolayer h-BN with a 21.8° tilt boundary of pentagons and heptagons, with N–N bonds.", "series": ["Metals through monolayer h-BN with a 21.8° tilt boundary of pentagons and heptagons, with N–N bonds (the metal changes)", "Sb through openings in monolayer h-BN (the opening changes)"], "method": "Plane-wave PAW DFT in our DFT code, with a smooth cutoff about 510 eV, Gaussian smearing of 0.01 eV, a dipole correction and a search for lower electronic states at each minimum and top. Structures, and every value that names no other method, are from r²SCAN+rVV10 on Γ alone, at its own lattice constant. The values of HSE06+rVV10, rev-vdW-DF2, RPBE are single points at those structures, and not their own minima or saddles. HSE06's rVV10 has our DFT code's own fitted damping. RPBE has no dispersion. The periodic cell is neutral, with one guest, and the sheet free-standing, with no substrate, metal film or field. Energies are static, with no zero-point or thermal terms, and with collinear spin and no spin–orbit coupling.", "search": "The learned potential PET-MAD-S 1.6 proposed the structures: it dropped the atom on up to ten spots of each face (or of one, where they're alike) and put it at 16 random places in the sheet, all within 2.3 Å of the defect's middle, and relaxed 7 ways through, of which 2 had their minima relaxed in DFT. The minima and tops given here were then relaxed in r²SCAN+rVV10, with every atom free and the cell fixed, the tops by a climbing elastic band. The atom was also dropped into the widest channel in r²SCAN+rVV10 itself. The path is the lowest over all those hops, which may be joined through copies by symmetry. Hops that looked far lower than the highest weren't climbed. No path was tried on which the atom stays behind in place of one of the sheet's, so a lower route may exist.", "lab_check": "The barriers are unchecked, as we found no measured one for a metal's passage through a known opening. Against related measurements, mostly on supported sheets or bulk crystals, r²SCAN+rVV10 missed two of our marks. Taking a top under the free atom's energy plus 0.3 eV as passable, it gave 4 of 5 reported outcomes (3 of them inferred with DFT's help), but not the only one that was blocked, Au at bilayer silica. For K on graphene it gave a binding 46% (0.46 eV) stronger, and a height just over 7% lower, than those on graphite, against marks of 25% and 7%. It met our marks on 6 bond lengths in graphene's holes (1.2% off on average; 4 are EXAFS fits of N-doped carbon powders) and on adatoms' sites and magnetism (5 of 6 right, but not Co's site).", "known_errors": "The search can miss a lower path or minimum. A second one, with other random starts and twice the effort, moved 5 of 58 random cases' barriers by over 0.1 eV: one down by 0.4 eV (53%), and four up by 8 to 14%. Another learned potential led DFT to a barrier over 0.1 eV lower in 2 of 27 (by 4 to 5%), and to such a deeper minimum in 1 of 28 (by 7% of its binding). Cells about twice as large moved 10 barriers by 0.05 eV on average (1.5% of their mean, but 45% of the smallest), and their binding energies by up to 7%, though the cases that depend most on the k-mesh weren't among them. In 4 cases VASP, on the same structures, differed by up to 0.02 eV in the barrier (at most 8%) and up to 0.13 eV in the binding energy (29% of that one).", "definitions": "A minimum counts if the guest has pulled none of the sheet's atoms from its place and lies within 3.1 Å of the defect's axis, or else only where no other was found. A landing is the lowest such one that an atom dropped from that side relaxed into, which can lie within the sheet, or at which the proposed paths stopped at over 0.5 Å from the middle on that side, if the way from there has the same top. A barrier is the path's top over that landing, so it leaves out the energy to get away again afterwards. The binding energy is the free atom's and the empty sheet's, less that of the deepest minimum that counts, which needn't lie on the path. A height is over the sheet's middle plane, as that lies about the atom. The solid metal is rhombohedral Sb.", "empty_sheet": {"cell": "B48N48", "unstrained_lattice_constant_A": 2.499, "faces_are_alike": false, "widest_straight_channel_radius_to_the_nuclei_A": 1.58, "buckling_A": 2.12, "cell_moment_muB": {"r²SCAN+rVV10": 0.0, "HSE06+rVV10": 0.0, "rev-vdW-DF2": 0.0, "RPBE": 0.0}, "highest_filled_and_lowest_empty_level_from_the_upper_vacuum_eV": {"r²SCAN+rVV10": [-5.38, -2.06], "HSE06+rVV10": [-5.95, -1.81]}, "about": "The cell holds two opposed boundaries, 9.7 Å apart, and its sides were relaxed before the guest came. The second has the other element's like bonds, and the levels can be its."}, "free_atom_moment_muB": {"r²SCAN+rVV10": 3.0, "HSE06+rVV10": 3.0, "rev-vdW-DF2": 3.0, "RPBE": 3.0}, "energies": {"barrier_from_above_eV": {"r²SCAN+rVV10": 4.11, "HSE06+rVV10": 4.21, "rev-vdW-DF2": 3.97, "RPBE": 3.71}, "barrier_from_below_eV": {"r²SCAN+rVV10": 4.11, "HSE06+rVV10": 4.22, "rev-vdW-DF2": 3.96, "RPBE": 3.69}, "binding_energy_eV": {"r²SCAN+rVV10": 1.01, "HSE06+rVV10": 0.84, "rev-vdW-DF2": 1.15, "RPBE": 0.77}, "top_over_the_free_atom_eV": {"r²SCAN+rVV10": 3.1, "HSE06+rVV10": 3.37, "rev-vdW-DF2": 2.82, "RPBE": 2.94}, "deepest_minimum_over_the_solid_metal_eV": {"r²SCAN+rVV10": 1.78}, "top_over_the_solid_metal_eV": {"r²SCAN+rVV10": 5.9}, "deepest_minimum_over_an_adatom_on_the_perfect_sheet_eV": {"r²SCAN+rVV10": -0.85, "HSE06+rVV10": -0.67, "rev-vdW-DF2": -0.98, "RPBE": -0.89}, "top_over_an_adatom_on_the_perfect_sheet_eV": {"r²SCAN+rVV10": 3.27, "HSE06+rVV10": 3.54, "rev-vdW-DF2": 3.0, "RPBE": 2.83}}, "agreement": {"barrier_from_above": "The 4 functionals span 0.50 eV (12% of r²SCAN+rVV10's value), and agree on the sign.", "binding_energy": "The 4 functionals span 0.38 eV (38% of r²SCAN+rVV10's value), and agree on the sign.", "top_over_the_free_atom": "The 4 functionals span 0.55 eV (18% of r²SCAN+rVV10's value), and agree on the sign."}, "rates": {"about": "log₁₀ of the passages a second of an atom at the upper landing, by Arrhenius's law with an assumed, and not calculated, attempt frequency of 10¹³ per second. It leaves out getting away on the far side, and the atom's leaving by easier ways.", "at_100_C": {"r²SCAN+rVV10": -42.5, "HSE06+rVV10": -43.9, "rev-vdW-DF2": -40.6, "RPBE": -37.1, "spread_in_decades": 6.8}, "at_400_C": {"r²SCAN+rVV10": -17.8, "HSE06+rVV10": -18.5, "rev-vdW-DF2": -16.7, "RPBE": -14.8, "spread_in_decades": 3.7}}, "landing_from_above": {"height_A": 2.17, "nearest_neighbours_A": {"N": [2.02, 2.02]}, "guest_hirshfeld_moment_muB": 0.8, "guest_bader_charge_e": 1.13, "sheet_bonds_opened": ["N–N from 1.43 to 2.64 Å"], "largest_move_of_a_sheet_atom_A": 2.81, "cell_moment_muB": {"r²SCAN+rVV10": 1.0, "HSE06+rVV10": 1.0, "rev-vdW-DF2": 1.0, "RPBE": 1.0}, "highest_filled_and_lowest_empty_level_from_the_upper_vacuum_eV": {"r²SCAN+rVV10": [-5.09, -3.28], "HSE06+rVV10": [-5.45, -3.15]}}, "landing_from_below": {"height_A": -2.17, "nearest_neighbours_A": {"N": [2.02, 2.02]}, "guest_hirshfeld_moment_muB": 0.8, "guest_bader_charge_e": 1.13, "sheet_bonds_opened": ["N–N from 1.43 to 2.64 Å"], "largest_move_of_a_sheet_atom_A": 1.19, "cell_moment_muB": {"r²SCAN+rVV10": 1.0, "HSE06+rVV10": 1.0, "rev-vdW-DF2": 1.0, "RPBE": 1.0}, "highest_filled_and_lowest_empty_level_from_the_upper_vacuum_eV": {"r²SCAN+rVV10": [-5.28, -3.48], "HSE06+rVV10": [-5.66, -3.36]}}, "top_of_the_path": {"height_A": -0.12, "nearest_neighbours_A": {"N": [1.99, 2.04, 2.1], "B": [2.09, 2.33]}, "guest_hirshfeld_moment_muB": 0.54, "guest_bader_charge_e": 1.5, "sheet_bonds_opened": ["N–N from 1.43 to 2.85 Å", "B–N from 1.48 to 3.21 Å"], "largest_move_of_a_sheet_atom_A": 1.92, "cell_moment_muB": {"r²SCAN+rVV10": 1.0, "HSE06+rVV10": 1.0, "rev-vdW-DF2": 1.0, "RPBE": 1.0}, "highest_filled_and_lowest_empty_level_from_the_upper_vacuum_eV": {"r²SCAN+rVV10": [-4.89, -3.68], "HSE06+rVV10": [-5.29, -3.53]}, "energy_of_bending_the_sheet_alone_eV": 9.8}, "path": {"about": "From above to below, in r²SCAN+rVV10. Energies count from the landing from above, and the images' include the smearing's entropy.", "steps": [{"minimum_eV": 0.0, "height_A": 2.17, "nearest_neighbours_A": {"N": [2.02, 2.02]}}, {"hop": "climbed", "top_eV": 4.11, "images_height_A": [2.17, 2.18, 2.18, 2.15, 2.03, 1.32, -0.12, -1.78, -2.17], "images_eV": [0.0, 0.3, 0.73, 1.01, 1.4, 3.31, 4.11, 1.6, 0.0], "images_cell_moment_muB": [1.0, 1.0, 1.0, 1.0, 1.0, 1.0, 1.0, 1.0, 1.0]}, {"minimum_eV": 0.0, "height_A": -2.17, "nearest_neighbours_A": {"N": [2.02, 2.02]}}], "crosses_this_far_from_the_axis_A": 0.5, "higher_paths_tops_eV": [4.24]}, "structures": {"about": "Cartesian positions in Å, from r²SCAN+rVV10, of the guest and of 24 of the sheet's atoms about its way.", "cell": [[13.253, 0.0, 0.0], [0.0, 19.338, 0.0], [0.0, 0.0, 14.0]], "empty": ["N -3.33 2.40 -0.68", "B -2.83 1.11 -0.91", "N -1.46 0.71 -0.86", "N 0.97 1.36 -0.62", "B -0.44 1.68 -0.63", "N -0.94 3.06 -0.43", "B 1.88 2.52 -0.53", "B 3.79 -1.11 -0.91", "B -2.35 -3.40 -0.40", "N 3.30 2.40 -0.68", "N -0.94 -3.06 -0.43", "N 2.93 0.00 -1.04", "B 3.79 1.11 -0.91", "B -0.01 -4.13 -0.19", "N -1.46 -0.71 -0.86", "B -0.44 -1.68 -0.63", "N 0.97 -1.36 -0.62", "B 1.54 0.00 -0.78", "N 1.41 -3.86 -0.24", "B 1.88 -2.52 -0.53", "N 3.30 -2.40 -0.68", "N -3.33 -2.40 -0.68", "B -2.83 -1.11 -0.91", "N -3.70 0.00 -1.04"], "landing_from_above": ["Sb -0.91 -0.01 3.30", "N -3.31 2.34 0.62", "B -2.81 1.21 1.36", "N -1.47 1.32 1.89", "N 0.91 1.40 0.91", "B -0.48 1.90 1.03", "N -0.94 3.09 0.34", "B 1.85 2.53 0.63", "B 3.78 -1.11 0.99", "B -2.36 -3.37 0.27", "N 3.29 2.39 0.75", "N -0.94 -3.09 0.32", "N 2.90 0.00 1.15", "B 3.78 1.10 1.00", "B 0.00 -4.13 0.04", "N -1.47 -1.32 1.88", "B -0.48 -1.90 1.03", "N 0.91 -1.41 0.91", "B 1.47 0.00 1.04", "N 1.40 -3.84 0.21", "B 1.85 -2.53 0.62", "N 3.29 -2.39 0.74", "N -3.31 -2.34 0.61", "B -2.81 -1.22 1.35", "N -3.62 0.00 1.41"], "landing_from_below": ["Sb -0.91 0.02 -3.30", "N -3.31 2.34 -0.60", "B -2.81 1.22 -1.34", "N -1.47 1.32 -1.87", "N 0.91 1.41 -0.89", "B -0.48 1.90 -1.01", "N -0.94 3.09 -0.31", "B 1.85 2.53 -0.60", "B 3.78 -1.10 -0.98", "B -2.36 -3.37 -0.29", "N 3.29 2.39 -0.72", "N -0.94 -3.09 -0.34", "N 2.90 0.00 -1.13", "B 3.78 1.11 -0.97", "B 0.00 -4.13 -0.06", "N -1.47 -1.31 -1.89", "B -0.48 -1.90 -1.03", "N 0.91 -1.40 -0.91", "B 1.47 0.00 -1.02", "N 1.40 -3.85 -0.23", "B 1.85 -2.53 -0.63", "N 3.29 -2.39 -0.75", "N -3.31 -2.34 -0.62", "B -2.81 -1.21 -1.35", "N -3.62 0.00 -1.41"], "top_of_the_path": ["Sb -0.09 -0.47 -1.67", "N -3.23 2.40 -0.67", "B -2.69 1.16 -1.22", "N -1.30 1.18 -1.58", "N 1.08 1.98 -1.33", "B -0.39 2.20 -1.21", "N -0.88 3.39 -0.61", "B 2.00 2.91 -0.76", "B 3.67 -1.07 -1.25", "B -2.50 -3.69 -0.86", "N 3.40 2.55 -0.71", "N -1.13 -3.73 -1.35", "N 2.94 0.20 -1.40", "B 3.85 1.23 -0.99", "B -0.09 -4.51 -0.72", "N -1.61 -1.53 -2.38", "B -0.69 -2.67 -2.15", "N 0.72 -2.31 -2.27", "B 1.63 0.70 -1.60", "N 1.34 -4.17 -0.83", "B 1.76 -2.94 -1.48", "N 3.17 -2.44 -1.21", "N -3.40 -2.55 -1.08", "B -2.86 -1.35 -1.64", "N -3.53 -0.05 -1.32"]}, "run_times": ["relaxation with r²SCAN+rVV10 in our DFT code (2 atoms): 4 s on 8 vCPUs (AMD EPYC).", "starting structures, relaxed by the learned potential PET-MAD-S 1.6 (96 atoms): 104 s on 4 vCPUs (AMD EPYC).", "relaxation with r²SCAN+rVV10 in our DFT code (96 atoms): 42 s on 16 vCPUs (AMD EPYC).", "r²SCAN+rVV10 relaxations in our DFT code, with searches for lower electronic states, 16 runs (96 to 97 atoms): 32 to 1,022 s each on 16 vCPUs (AMD EPYC, AMD EPYC 9755, Intel Xeon).", "a search for resting places and paths, by the learned potential PET-MAD-S 1.6 (97 atoms): 3,435 s on 8 vCPUs (AMD EPYC).", "r²SCAN+rVV10 climbing elastic band in our DFT code, with a search for lower electronic states at its top, 4 runs (97 atoms): 1,053 to 3,069 s each on 16 vCPUs (AMD EPYC, Intel Xeon).", "single points in our DFT code, with searches for lower electronic states, by r²SCAN+rVV10, rev-vdW-DF2, RPBE, 5 runs (1 to 97 atoms): 46 to 222 s each on 16 vCPUs (AMD EPYC, Intel Xeon).", "HSE06+rVV10 single point in our DFT code, started from r²SCAN+rVV10's, with searches for lower electronic states, 4 runs (1 to 97 atoms): 19 to 23 s each on one H100.", "single points in our DFT code, with searches for lower electronic states, by r²SCAN+rVV10 (96 atoms): 287 s on 16 vCPUs (Intel Xeon).", "HSE06+rVV10 single point in our DFT code, started from r²SCAN+rVV10's, with searches for lower electronic states (96 atoms): 18 s on one H200.", "r²SCAN+rVV10 relaxation of the solid metal in our DFT code (2 atoms): 12 s on 8 vCPUs (AMD EPYC)."]}